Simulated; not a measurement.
{"subject": "Segregation of Sb in place of Si to the (131) twin boundary of TiSi2 (C54)", "series": ["Guests in place of Si at the (131) twin boundary of TiSi2 (C54), in which the guest changes", "Sb in place of Si at the grain boundaries of TiSi2 (C54), in which the boundary changes"], "method": "Plane-wave PAW r²SCAN, at a cutoff of 360 eV, with no spin–orbit coupling, zero-point energy or entropy. The periodic cell has 144 sites and one guest for every 0.73 nm² of the boundary, 8.3 Å from its images. Its size is fixed, and its second boundary, whose atoms are held, is 13.7 Å away. The learned potential PET-MAD proposed forms at the boundary from 75 starts. r²SCAN relaxed 10 of those forms, mostly the likeliest to be lowest. The perfect crystal, in a cell of 96 sites, was searched likewise. Throughout, the perfect crystal included, the guest replaces one Si atom. It may prefer another sort of site, which isn't compared here. A guest beside a vacancy wasn't tried, and a large one may lie lower there. Relaxations ran to 0.015 eV/Å, looser than the program's default, on 5 k-points with a Gaussian smearing of 0.25 eV. Each energy is a single point on 27 k-points, at a smearing of 0.15 eV, with a search for lower electronic states, extrapolated to no smearing. In those the program solves a few k-points and interpolates to the rest, which isn't its default, and the search's trials take a coarser mesh. The other cells' meshes are about as dense. The other methods are such single points on r²SCAN's lowest structures, scaled to their own volume of TiSi2: PBEsol (330 eV, lengths × 0.996) and RPBE (330 eV, lengths × 1.0114). Neighbours are an element's atoms up to 1.25 times as far as its nearest. A segregation energy is a form's energy less that of the guest's lowest form in the perfect crystal, so a negative one means that the boundary binds it. Whether the guest would dissolve or precipitate isn't tested.", "known_errors": "In our tests on 6 cases in conducting compounds, twice the area moved the lowest segregation energy by 0.03 eV on average (3% of the mean size, and at most 0.05 eV), and the change in the work of separation by 0.02 eV on average (2% of the mean size, and at most 0.03 eV). Harder searches on other potentials found a form over 0.05 eV lower, in the bulk or at the boundary, in 1 of 20 random cases, and on the faces in 1 of 20. The wider cells were of NiAl, RuAl and TiN, the searches were in those, ZrN and TaN, and neither had a silicide or an antisite.", "lab_check": "Too few measurements could be compared to pass or fail our segregation energies in conducting compounds. Against the only one, a loosely measured free energy in NiAl, r²SCAN bound the guest too strongly, by 438% of the measured size.", "clean_boundary": {"method": "r²SCAN", "crystal": "C54", "disorientation_deg": 66.71, "energy_J_m2": 0.543, "excess_volume_A": -0.03, "work_of_separation_J_m2": 3.09, "roomiest_hole_radius_A": 1.89, "roomiest_hole_radius_in_the_bulk_A": 1.74, "repeat_in_coincidence_cells": 1, "found_by": "A search of 1,175 trials on interatomic potentials, ranked by the learned PET-MAD, varied the grains' slide, the boundary's number of atoms and its repeat, at the crystal's composition. r²SCAN relaxed the lowest candidates, and this is the lowest of those that ended soundly, or the simplest that ties with it."}, "in_the_perfect_crystal": [{"form": "in place of Si", "r²SCAN": {"site_without_the_guest": {"neighbours": "5 Si at a mean 2.66 Å and 5 Ti at a mean 2.67 Å", "Voronoi_volume_A3": 13.9}, "guest_to_neighbours_A": {"Ti": [2.62, 2.62, 2.77, 2.77, 2.83], "Si": [2.68, 2.68, 2.79, 2.89, 2.9, 3.21, 3.21, 3.21, 3.21]}, "guest_Voronoi_volume_A3": 15.3, "largest_move_of_the_host_A": 0.17, "guest_Bader_charge_e": -0.59}}], "at_the_boundary": [{"form": "in place of Si, 0.5 Å from the plane", "such_places_per_nm2": 2.74, "r²SCAN": {"site_without_the_guest": {"neighbours": "6 Si at a mean 2.68 Å and 4 Ti at a mean 2.67 Å", "Voronoi_volume_A3": 14.1}, "guest_to_neighbours_A": {"Si": [2.66, 2.67, 2.76, 2.81, 2.94, 3.05, 3.05, 3.17, 3.31], "Ti": [2.67, 2.75, 2.77, 2.77]}, "guest_Voronoi_volume_A3": 15.9, "largest_move_of_the_host_A": 0.27, "guest_Bader_charge_e": -0.47, "segregation_energy_eV": 0.01}}, {"form": "in place of Si, 0.4 Å from the plane", "such_places_per_nm2": 2.74, "r²SCAN": {"site_without_the_guest": {"neighbours": "5 Si at a mean 2.80 Å and 6 Ti at a mean 2.63 Å", "Voronoi_volume_A3": 14.1}, "guest_to_neighbours_A": {"Ti": [2.61, 2.69, 2.73, 2.75, 2.75, 2.81], "Si": [2.77, 2.83, 2.89, 2.9, 2.92, 3.13, 3.31]}, "guest_Voronoi_volume_A3": 15.5, "largest_move_of_the_host_A": 0.2, "guest_Bader_charge_e": -0.69, "segregation_energy_eV": 0.08}}, {"form": "in place of Si, 3.3 Å from the plane", "such_places_per_nm2": 2.74, "r²SCAN": {"site_without_the_guest": {"neighbours": "5 Si at a mean 2.65 Å and 5 Ti at a mean 2.67 Å", "Voronoi_volume_A3": 13.9}, "guest_to_neighbours_A": {"Ti": [2.63, 2.64, 2.77, 2.77, 2.84], "Si": [2.65, 2.68, 2.79, 2.89, 2.94, 3.18, 3.2, 3.23, 3.25]}, "guest_Voronoi_volume_A3": 15.4, "largest_move_of_the_host_A": 0.23, "guest_Bader_charge_e": -0.59, "segregation_energy_eV": 0.1}}, {"form": "in place of Si, 0.9 Å from the plane (the roomiest site)", "such_places_per_nm2": 2.74, "r²SCAN": {"site_without_the_guest": {"neighbours": "5 Si at a mean 2.64 Å and 4 Ti at a mean 2.63 Å", "Voronoi_volume_A3": 14.2}, "guest_to_neighbours_A": {"Si": [2.64, 2.65, 2.66, 2.94, 2.99, 3.17, 3.2, 3.27], "Ti": [2.64, 2.65, 2.7, 2.93, 3.3]}, "guest_Voronoi_volume_A3": 15.8, "largest_move_of_the_host_A": 0.22, "guest_Bader_charge_e": -0.49, "segregation_energy_eV": 0.15}}, {"form": "in place of Si, 2.7 Å from the plane", "such_places_per_nm2": 2.74, "r²SCAN": {"site_without_the_guest": {"neighbours": "6 Si at a mean 2.72 Å and 5 Ti at a mean 2.68 Å", "Voronoi_volume_A3": 13.8}, "guest_to_neighbours_A": {"Ti": [2.62, 2.65, 2.76, 2.77, 2.84], "Si": [2.66, 2.66, 2.8, 2.87, 2.89, 3.1, 3.19, 3.19, 3.21]}, "guest_Voronoi_volume_A3": 15.2, "largest_move_of_the_host_A": 0.19, "guest_Bader_charge_e": -0.55, "segregation_energy_eV": 0.19}}, {"form": "in place of Si, 1.4 Å from the plane", "such_places_per_nm2": 2.74, "r²SCAN": {"site_without_the_guest": {"neighbours": "6 Si at a mean 2.67 Å and 4 Ti at a mean 2.64 Å", "Voronoi_volume_A3": 13.8}, "guest_to_neighbours_A": {"Si": [2.6, 2.66, 2.68, 2.8, 2.96, 3.01, 3.13, 3.24], "Ti": [2.7, 2.71, 2.73, 2.78]}, "guest_Voronoi_volume_A3": 15.6, "largest_move_of_the_host_A": 0.34, "guest_Bader_charge_e": -0.45, "segregation_energy_eV": 0.26}}, {"form": "in place of Si, 1.9 Å from the plane (the tightest site)", "such_places_per_nm2": 2.74, "r²SCAN": {"site_without_the_guest": {"neighbours": "6 Si at a mean 2.69 Å and 5 Ti at a mean 2.66 Å", "Voronoi_volume_A3": 13.6}, "guest_to_neighbours_A": {"Ti": [2.6, 2.6, 2.78, 2.79, 2.79], "Si": [2.63, 2.68, 2.83, 2.83, 2.9, 3.11, 3.23, 3.24]}, "guest_Voronoi_volume_A3": 15.2, "largest_move_of_the_host_A": 0.31, "guest_Bader_charge_e": -0.63, "segregation_energy_eV": 0.34}}], "lowest_form": {"segregation_energy_eV": {"r²SCAN": 0.01, "PBEsol": -0.02, "RPBE": -0.03}, "agreement": "In r²SCAN, PBEsol and RPBE the value is within 0.05 eV of zero."}, "cohesion": {"method": "The cell is parted at the weakest cut that was found for the clean boundary (others may be as weak) by 13 Å of vacuum, with a dipole correction, and relaxed. The change in the work of separation is the guest's energy on the faces less that in its lowest form at the boundary (Rice and Wang's measure), so a positive one strengthens it and a negative one embrittles it. This is ideal brittle parting, with no plasticity, and it matters only as far as the guest gathers there. r²SCAN relaxed 3 of the potential's forms on the faces.", "lab_check": "Too few measurements could be compared to pass or fail our changes to cohesion in conducting compounds. r²SCAN had the right sign for 0 of 2 guests that mechanical tests find to strengthen NiAl's boundaries, or for 2 of 2 with the guest left where the cut finds it. No other compound was checked.", "with_the_guest_in_its_lowest_form_on_or_just_under_either_face": {"form": "in place of Si, 0.6 Å beyond the outermost plane of a face that ends in Si and Ti", "r²SCAN": {"site_without_the_guest": {"neighbours": "4 Si at a mean 2.57 Å and 3 Ti at a mean 2.70 Å"}, "guest_off_that_site_A": 0.63, "guest_to_neighbours_A": {"Si": [2.7, 2.85, 2.99, 3.16], "Ti": [2.81, 2.87, 3.2]}, "largest_move_of_the_host_A": 0.23, "guest_Bader_charge_e": -0.4, "change_in_work_function_eV": -0.01, "segregation_energy_eV": -1.73}, "change_in_work_of_separation_eV_per_guest": {"r²SCAN": -1.74, "PBEsol": -1.55, "RPBE": -1.63}, "at_this_coverage": {"r²SCAN": {"J_m2": -0.38, "percent_of_the_clean_work": -12.3}}, "agreement": "The methods agree on the sign. In r²SCAN, PBEsol and RPBE it lowers the work of separation of the boundary. They span 0.19 eV, or 11% of the largest."}, "with_the_guest_left_where_that_cut_finds_it": "the same form"}, "structure": {"about": "The lowest form at the boundary, relaxed in r²SCAN, in Å, from the guest outwards. The boundary is normal to z.", "cell": [[6.264, 7.484, 0.0], [-3.506, 7.484, 0.0], [0.0, 0.0, 27.433]], "atoms": "Sb 0.00 0.00 0.00; Si 2.58 -0.27 0.58; Si -2.56 -0.24 0.73; Ti 1.36 2.22 0.60; Ti 1.31 -2.42 -0.01; Si 0.22 -1.42 -2.35; Ti -0.87 1.16 -2.36; Ti -1.09 1.09 2.31; Si 0.11 -1.44 2.41; Si -1.19 2.69 -0.06; Si 1.59 1.70 -1.97; Si -2.21 -1.09 -1.81; Si -1.13 -2.86 0.76; Si 1.38 0.68 2.93; Si 2.68 -1.09 -1.83; Ti -1.06 -3.49 -1.74; Si -3.29 1.64 -1.88; Ti -2.34 -1.81 2.88; Ti 2.56 -1.81 2.86; Ti 1.50 0.01 -3.99; Si 0.19 3.23 2.85; Ti -3.59 -2.40 0.01; Ti 0.31 4.01 -1.76; Ti 3.82 1.09 2.26; Si -3.52 0.69 2.97; Si 1.40 -3.81 -2.36; Si 0.25 4.64 0.74; Ti 4.01 1.16 -2.25; Si -0.94 -0.39 -4.65; Si 1.25 -3.94 2.37; Si -1.08 -0.47 4.66; Si -4.83 0.02 0.01; Si 0.32 2.51 -4.12; Si 2.64 3.55 2.36; Si 2.78 3.73 -2.32; Si -2.21 -2.47 -4.02; Ti -3.38 0.00 -3.97; Si -1.19 -4.26 2.87; Ti -0.07 -5.31 0.63; Si 1.37 -0.80 5.14; Si 2.67 -2.48 -4.03; Si -2.53 -4.81 -0.02; Ti 0.21 1.67 5.17; Ti 0.22 -2.88 -4.65; Ti 0.10 -2.95 4.64; Si -2.13 2.13 -4.61; Si -2.23 2.07 4.61; Si 2.65 2.07 4.59; Si 2.77 2.14 -4.58; Si 3.80 -0.46 4.64; Si 3.95 -0.38 -4.61; Si -3.52 -0.80 5.15; Si 0.33 1.01 -6.30; Si -1.06 -4.99 -4.07; Si -2.35 -3.33 5.21; Ti 1.48 4.54 4.61; Si 1.49 6.10 2.29; Si 1.50 -1.51 -6.35; Si -0.96 4.16 5.20; Ti 1.61 4.63 -4.62; Si 1.59 6.18 -2.17; Si -0.94 -1.86 -6.85; Si -1.07 -1.92 6.85; Ti -2.11 0.61 -6.88; Ti -2.24 0.55 6.89; Ti -0.84 3.49 -6.32; Si -3.39 -1.51 -6.34; Ti 2.64 0.55 6.89; Ti 2.78 0.62 -6.87; Si 0.21 0.16 7.49; Si 1.48 3.02 6.92; Si 1.61 3.09 -6.92; Ti -2.22 -4.00 -6.31; Ti -1.17 -5.81 5.18; Ti 1.38 -2.32 7.45; Si -0.95 2.68 7.42; Si 0.22 -4.40 -6.93; Si 0.10 -4.46 6.93; Ti -3.50 -2.32 7.46; Ti 0.32 -0.52 -8.60; Si 0.32 5.56 6.84; Si -4.68 0.15 7.49; Si 0.44 5.63 -6.83; Si -0.84 1.96 -8.63; Si -1.04 -6.48 -6.27; Si -2.34 -4.81 7.43; Si 1.49 -3.00 -8.57; Si 1.48 1.55 9.15; Si 1.61 1.62 -9.12; Si -2.13 -0.91 -9.17; Si -2.21 -0.96 9.18; Si 2.67 -0.96 9.18; Si 2.76 -0.91 -9.16; Si -3.39 -3.00 -8.56; Ti -4.57 -0.52 -8.60; Si 0.24 -1.32 9.67; Ti -0.95 -3.39 -9.14; Si -3.28 1.62 -9.12; Ti -1.06 -3.45 9.15; Ti -0.96 1.18 9.76; Si -3.41 1.55 9.15; Ti 0.32 4.03 9.14; Ti 0.43 4.10 -9.14; Si -2.22 -5.53 -8.62; Si 1.38 -3.84 9.73; Ti 3.93 1.18 9.76; Si 2.76 3.65 9.73; Si -0.87 0.46 -10.83; Si 0.33 -2.07 -10.90; Ti -2.03 2.96 -10.89; Si 4.02 0.46 -10.83; Si 1.62 6.16 9.67; Ti 1.58 0.07 -11.49; Ti 1.44 0.01 11.51; Ti 2.86 2.96 -10.89; Si 0.41 2.53 -11.45; Si -2.10 -2.40 -11.39; Si 0.33 2.47 11.57; Si -1.02 -0.47 11.78; Si -2.23 -2.53 11.44; Ti -3.31 0.07 -11.49; Si 2.78 -2.40 -11.39; Si 2.65 -2.53 11.44; Ti -3.45 0.01 11.51; Si 1.71 5.41 -10.89; Si -2.14 2.27 11.90; Ti 0.23 -2.84 11.98; Si 3.87 -0.47 11.78; Si 2.74 2.27 11.90; Si -0.97 -4.96 -11.45; Si -1.05 -5.02 11.57; Ti 1.61 4.64 11.98; Ti -0.81 -1.03 -13.15; Si -1.97 1.35 -13.19; Si 0.27 -3.51 -12.99; Si 2.91 1.35 -13.19; Si 1.65 3.97 -12.99; Si 0.42 1.16 -13.66; Si 1.66 -1.55 -13.71; Si -3.22 -1.55 -13.71; Ti -0.78 3.54 -13.70; Ti -2.16 -3.94 -13.70; Ti 0.56 6.45 -13.15; Si -0.96 -6.33 -13.66"}, "run_times": ["relaxations with the learned potential PET-MAD, which propose the guest's sites, 3 runs (96 to 144 atoms): 73 to 231 s each on 16 vCPUs (AMD EPYC, Intel Xeon).", "r²SCAN relaxation, 19 runs (96 to 144 atoms): 48 to 721 s each on 8 vCPUs (AMD EPYC, Intel Xeon).", "r²SCAN single point, with a search for lower electronic states, in the DFT code, 2 runs (96 atoms): 234 to 284 s each on 8 vCPUs (AMD EPYC).", "PBEsol stresses of the perfect crystal, for its lattice, in the DFT code (6 atoms): 76 s on 16 vCPUs (AMD EPYC).", "PBEsol single point, with a search for lower electronic states, in the DFT code, 2 runs (96 atoms): 118 to 220 s each on 8 vCPUs (AMD EPYC).", "RPBE stresses of the perfect crystal, for its lattice, in the DFT code (6 atoms): 59 s on 16 vCPUs (AMD EPYC).", "RPBE single point, with a search for lower electronic states, in the DFT code, 2 runs (96 atoms): 158 to 164 s each on 8 vCPUs (Intel Xeon).", "r²SCAN single point, with a search for lower electronic states, in the DFT code, 2 runs (144 atoms): 28 to 53 s each on one H200.", "r²SCAN single point, with a search for lower electronic states, in the DFT code, 9 runs (144 atoms): 292 to 2,028 s each on 16 vCPUs (AMD EPYC, AMD EPYC 9755, Intel Xeon).", "PBEsol single point, with a search for lower electronic states, in the DFT code, 2 runs (144 atoms): 156 to 394 s each on 16 vCPUs (AMD EPYC).", "PBEsol single point, with a search for lower electronic states, in the DFT code (144 atoms): 16 s on one H200.", "RPBE single point, with a search for lower electronic states, in the DFT code, 2 runs (144 atoms): 178 to 497 s each on 16 vCPUs (AMD EPYC, Intel Xeon).", "RPBE single point, with a search for lower electronic states, in the DFT code, 2 runs (144 atoms): 17 to 21 s each on one H200.", "PBEsol single point, with a search for lower electronic states, in the DFT code (144 atoms): 26 s on one H100."]}